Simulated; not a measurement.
{"formula": "PdSe", "space_group": "P4_2/mbc", "property": "point defect", "of": {"defect": "Ho on Pd's site", "site": ["Pd", "8g", 0.1128, 0.6128, 0.25]}, "method": {"name": "HSE06 supercell at one k-point, with the atoms held where r²SCAN left them after a search in PBEsol, and corrected for its size, with the 4f electrons of Ho held in the core, as many as Ho³⁺ has", "program": "VASP 6.6.1, with our DFT code for the band gap and the permittivities, and pydefect 0.10.1 for the correction", "known_error": "This sort of defect wasn't checked systematically, but donors' levels deeper than 0.1 eV were 0.3 eV from measured ones on average, and anion vacancies' 0.5 eV; any level at which the 4f shell of Ho gains or loses an electron is missing, and so is any charge that needs one."}, "notes": ["Only the nearest neighbours are listed, so longer bonds may be left out.", "A shallow level's depth isn't the hybrid's own, since the model takes its mass and permittivity from the study in r²SCAN."], "caution": "Some of these results are doubtful; see the notes after them.", "structure": {"cell": {"a": 11.688, "c": 7.057}, "sites": [["Pd", "8g", 0.1128, 0.6128, 0.25], ["Pd", "8h", 0.0448, 0.1303, 0], ["Pd", "8h", 0.2314, 0.3578, 0], ["Se", "8g", 0.4036, 0.9036, 0.25], ["Se", "16i", 0.1103, 0.823, 0.2245]], "relaxed_in": "r²SCAN", "starting_structure": "a measured one from the Crystallography Open Database"}, "values": {"host_band_gap_eV": 0.92, "stable_charges": [1, 0], "further_charges_may_be_stable": true, "transition_levels": [{"charges": "+1/0", "above_valence_band_eV": 0.91, "below_conduction_band_eV": 0.01, "kind": "shallow donor"}]}, "ground_state": {"method": "r²SCAN", "program": "our DFT code", "energy_above_hull_meV_per_atom": 0, "magnetic_order": "none"}, "notes_on_the_results": {"notes": ["Charges from +1 to −1 were calculated, in a supercell of 96 atoms whose images lie 13.7 Å apart. There, at one mean-value k-point, away from Γ, VASP relaxed ten defect structures with PBEsol, and then, with r²SCAN, the best at each charge that the defect held. A relaxation stops, often at its first step in the second functional, once it is predicted to gain under 4 meV more in the first or 8 meV in the second, and that gain is counted. One that runs out of steps may have up to 50 meV left. The size correction (after Kumagai and Oba) uses a static permittivity of 20 to 21 by axis, from our DFT code's perturbation theory with r²SCAN. That functional gives this crystal a direct gap of only 0.50 eV, so the permittivity is a rough one, from a coarse k-mesh that avoids the points of high symmetry. Of three sites it is on the one that is lowest at a charge of +1, by 0.06 and 0.09 eV in PBEsol. Its other charges were started only there, and on another site its levels may differ.", "VASP then ran HSE06 on two of the defect's structures and on the perfect cell, with the atoms held. Those are the states that were stable in r²SCAN or might become so, and the hybrid hasn't tested any other charge. The valence-band top is the perfect cell's highest level, moved by r²SCAN's step from its k-point to the true top, and the gap of 0.9 eV is HSE06's by our DFT code.", "As the Fermi level rises through the gap, the defect's charge goes from +1 to 0. (+1/0) is shallow: no deeper state of its electron was found, and a hydrogen-like model with a calculated band mass of 0.36 free-electron masses binds it by roughly 0.011 eV. No negative state was found to be stable in the gap.", "Counting from the valence-band top, the study from r²SCAN's energies, in the same gap, has (+1/0) shallow, about 0.011 eV from the conduction-band bottom by a hydrogen-like model.", "At a charge of +1, it has 3 Pd at 2.73 to 3.32 Å and 4 Se at 2.73 to 2.81 Å, where Pd had 4 Se at 2.46 Å, and lies 1.1 Å off the site.", "In HSE06 some of the charge is in a band at a charge of 0, so that state is left out.", "The 4f electrons of Ho are held in the core, so any band edge, level or trapping that they would bring is left out. This method can miss carriers that trap themselves on low-spin Co in its oxides, so it may miss one on Pd here, and a shallow level may in truth be deep. At a charge of −1 the extra electrons spread widely from each of the search's usual starting structures that settled in PBEsol, whose conduction band lies too low. So three distorted starting structures were relaxed again at a k-point where that band lies 0.17 eV higher. None gave a settled structure with those electrons localised in the gap. A DX centre isn't ruled out.", "These further numbers aren't settled. A state at a charge of 0 isn't counted, since some of the charge is in a band. If it is counted, then by HSE06's own states, at +1 and 0, (+1/0) lies 0.00 eV inside the conduction band. The energy of so spread an electron depends on the cell. At its one k-point, the perfect crystal's lowest empty level lies 0.13 eV above the conduction-band bottom, and the electron gains up to 0.07 eV by exchange with itself.", "Another form of this crystal is 1 meV per atom lower, so this one may be unstable to a distortion that this supercell can't hold.", "The remaining notes are on the crystal's structure and ground state.", "In r²SCAN, a gap as narrow as this crystal's is often half the real one, or less."]}, "run_times": {"this_property": ["Our DFT code, r²SCAN single point (48 atoms, 12 k-points): 3.4 min on 4 vCPUs (AMD EPYC 7R43).", "Our DFT code, HSE06 single point with band energies (48 atoms, 4 k-points, bands at 6 k-points): 9.0 min on 32 vCPUs (AMD EPYC).", "Our DFT code, HSE06 single point (48 atoms, 4 k-points): 3.1 min on 32 vCPUs (AMD EPYC).", "Our DFT code, r²SCAN single point with band energies (48 atoms, 36 k-points, bands at 4 k-points): 2.7 min on 4 vCPUs (Intel Xeon Platinum 8259CL).", "Our DFT code, r²SCAN DFPT permittivity and Born charges with their ground state (48 atoms, 8 k-points): 33 min on 16 vCPUs (AMD EPYC).", "Our DFT code, r²SCAN DFPT Γ-point phonons with their ground state (48 atoms, 8 k-points): 13 min on one H100 GPU.", "pydefect, finite-size charge corrections, 10 runs: 2 to 3 s each on 4 vCPUs (AMD EPYC), summing to 27 s.", "Its runs, timed or not, include those on the perfect crystal, and the semilocal search for the defect's structures."]}}